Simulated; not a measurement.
{"formula": "Sr2AgRhO5", "space_group": "Cmcm", "property": "Bader charges", "method": {"name": "r²SCAN, with Bader's analysis of the density", "program": "our DFT code", "known_error": "In our tests on over 100 crystals, our DFT code's and VASP's mean charges of an element differed by 0.01 e in the median, and by about 0.3 e at most, in perchlorates, where our DFT code's match a calculation with all the electrons."}, "notes": ["Sites are numbered by element in the order of the structure's list, and are given only where an element's atoms differ by 0.05 e or more.", "A Bader charge is not an oxidation state: in a salt it's usually smaller, and in an alloy it also counts how the atoms share the space.", "Our own script averages the atoms' charges, and gives any maximum of the density on a bond between two like atoms of a non-metal or metalloid to those atoms.", "Electrons between the atoms, as in an electride, count as an atom's unless the density has a maximum there.", "The remaining notes are on the crystal's structure and ground state.", "Without a U, r²SCAN can turn an insulating oxide or halide with moments into a metal.", "r²SCAN can give a metal moments that are too large, or that the real one lacks, and can choose the wrong order."], "caution": "The crystal's structure or ground state is in some doubt; see the notes after the results.", "structure": {"cell": {"a": 3.279, "b": 15.477, "c": 9.309}, "sites": [["Ag", "4c", 0, 0.008, 0.25], ["Sr", "8f", 0, 0.3767, 0.0312], ["Rh", "4c", 0, 0.7278, 0.25], ["O", "4a", 0, 0, 0], ["O", "4c", 0, 0.6051, 0.25], ["O", "4c", 0, 0.8577, 0.25], ["O", "8f", 0, 0.2241, 0.1175]], "relaxed_in": "r²SCAN", "starting_structure": "a calculated one from the Alexandria database"}, "values": {"mean_charges_e": {"Ag": 0.76, "Sr": 1.59, "Rh": 1.57, "O": -1.1}, "charges_of_unlike_sites_e": {"O1": -1.26, "O2": -0.97, "O3": -1.19, "O4": -1.04}, "mean_basin_volumes_Å3": {"Ag": 16.4, "Sr": 15.1, "Rh": 11.2, "O": 12.1}}, "ground_state": {"method": "r²SCAN", "program": "our DFT code", "energy_above_hull_meV_per_atom": 72, "magnetic_order": "antiferromagnetic", "kind_of_order_is_decided_in_this_method": false}, "notes_on_the_results": {"notes": ["The remaining notes are on the crystal's structure and ground state.", "The magnetic order is undecided, since the lowest states are too close to rank with confidence.", "The ground state leaves out spin–orbit coupling, which is strong on Rh, and can change or remove the moments, and with them the order and any gap."]}, "run_times": {"this_property": ["Our DFT code, r²SCAN single point with Bader charges (36 atoms, 240 k-points, spin-polarised): 2.0 min on 16 vCPUs (Intel Xeon)."]}}